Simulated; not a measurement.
{"formula": "NiRh4In5", "space_group": "P4/mmm", "property": "electric field gradients and quadrupole couplings", "method": {"name": "r²SCAN", "program": "our DFT code", "known_error": "In our tests on 74 crystals, 83 quadrupole couplings of various elements lay typically 10% from the measured ones, and within 25% four times in five, though small ones can be far off."}, "notes": ["The gradients are for atoms at rest. Vzz is the tensor's principal value of largest size. A coupling is the size of eQVzz/h, for the isotope's tabulated quadrupole moment Q (Stone, IAEA, INDC(NDS)-0833, 2021). A site's number counts its element's sites in the structure's order.", "Spin–orbit coupling is left out, which can move the gradients at and beside In. In our tests it moved some heavy elements' by next to nothing, and Bi's in Bi₂Se₃ by over half.", "The gradient at Ni is less sure than the known error says. In our repeats of gradients over 0.3 × 10²¹ V/m² that passed our other checks, our DFT code's and VASP's sizes differed by over a quarter at 17 of 48 sites of Ni and 12 of 44 of Ir, against 4% of all others."], "caution": "Some of these results are doubtful; see the notes after them.", "values": {"sites": {"Ni": {"Vzz_1e21_V_per_m2": -1.41, "asymmetry": 0.0, "isotope": "61Ni", "quadrupole_coupling_size_MHz": 5.54, "highest_NQR_line_MHz": 2.77}, "Rh1": {"Vzz_1e21_V_per_m2": 1.14, "asymmetry": 0.0}, "Rh2": {"Vzz_1e21_V_per_m2": 0.74, "asymmetry": 0.0}, "In1": {"Vzz_1e21_V_per_m2": -0.88, "asymmetry": 0.0, "Vzz_axis": "along c", "isotope": "115In", "quadrupole_coupling_size_MHz": 16.5, "highest_NQR_line_MHz": 2.74}, "In2": {"Vzz_1e21_V_per_m2": -1.56, "asymmetry": 0.0, "Vzz_axis": "along c", "isotope": "115In", "quadrupole_coupling_size_MHz": 29.2, "highest_NQR_line_MHz": 4.87}, "In3": {"Vzz_1e21_V_per_m2": -0.97, "asymmetry": 0.0, "Vzz_axis": "along c", "isotope": "115In", "quadrupole_coupling_size_MHz": 18.1, "highest_NQR_line_MHz": 3.01}}}, "structure": {"cell": {"a": 3.162, "c": 16.193}, "sites": [["Ni", "1a", 0, 0, 0], ["Rh", "2g", 0, 0, 0.1967], ["Rh", "2g", 0, 0, 0.3991], ["In", "1d", 0.5, 0.5, 0.5], ["In", "2h", 0.5, 0.5, 0.0943], ["In", "2h", 0.5, 0.5, 0.2972]], "relaxed_in": "r²SCAN", "starting_structure": "a calculated one from the Alexandria database"}, "ground_state": {"method": "r²SCAN", "program": "our DFT code", "energy_above_hull_meV_per_atom": 26, "magnetic_order": "none"}, "notes_on_the_results": {"notes": ["At In1, a coarser mesh of k-points changes the gradient by 6%.", "By Löwdin's projections, In1's p orbital along the axis of Vzz holds 0.70 electrons, and the two across it 0.69 each on average; In2's p orbital along the axis of Vzz holds 0.76 electrons, and the two across it 0.75 each on average; In3's p orbital along the axis of Vzz holds 0.70 electrons, and the two across it 0.69 each on average. These counts move charge from anions to cations, so they compare only between sites with like neighbours, and to about 0.03 electron. In our tests an imbalance of under 0.2 electron followed the gradient poorly.", "At Ni, Rh1 and Rh2, a coarser mesh of k-points may change the gradient by up to a quarter, or by 0.04 × 10²¹ V/m² where it is small."]}, "run_times": {"this_property": ["Our DFT code, r²SCAN single point with electric field gradients (10 atoms, 2,592 k-points): 25 s on 16 vCPUs (AMD EPYC).", "Our DFT code, r²SCAN single point with electric field gradients (10 atoms, 1,176 k-points): 46 s on 4 vCPUs (AMD EPYC).", "Our DFT code, r²SCAN single point (10 atoms, 512 k-points): 33 s on 4 vCPUs (AMD EPYC).", "Together these used 12 vCPU-minutes."]}}